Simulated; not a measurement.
{"formula": "CrFeCoSi", "space_group": "F-43m", "property": "magnetic ground state among collinear orders", "method": {"name": "r²SCAN", "program": "dft", "known_error": "On metals of V to Ni other than oxides and halides in our tests, it told rightly whether a magnet has a net moment or is an antiferromagnet in 82 of 96, made strong magnets' net moments 14% too large on average, and gave moments to 13 of 22 that have no magnetic order. Its competing phases and elements may have used any of our builds. Put on one zero, their energies agreed within 0.13 meV per atom in nine of ten, but about one magnetic run in fifty ended in another state."}, "notes": ["The moments are spins alone, and a site's is that within a sphere whose radius is about 0.4 of its atom's shortest bond.", "The polarisation is averaged over about 0.1 eV.", "r²SCAN puts the magnetic metals Cr, Fe and Co too low in energy beside many of their compounds, so one that has been made can seem unstable, most of all where that element is among its competing phases.", "r²SCAN can give a metal moments that are too large, or that the real one lacks, and can choose the wrong order."], "caution": "Some of these results are doubtful; see the notes after them.", "values": {"magnetic_order": "ferromagnetic", "kind_of_order_is_decided_in_this_method": true, "net_moment_μB_per_formula_unit": 3.0, "magnetisation_T": 0.81, "site_moments_μB": {"Cr": 1.75, "Fe": 0.17, "Co": 1.2, "Si": -0.05}, "spin_polarisation_at_fermi_level_percent": 100, "whole_band_gap_of_the_insulating_spin_eV": 1.39, "list_of_orders": [{"order": "parallel spins", "energy_meV_per_magnetic_atom": 0}, {"order": "spins opposed in 1/4 of the Cr–Fe pairs at 2.41 Å and 1/3 of the Co–Fe pairs at 2.78 Å (1.0 μB on Fe)", "energy_meV_per_magnetic_atom": 67}, {"order": "spins opposed in half of the Cr–Fe pairs at 2.41 Å and 1/3 of the Co–Fe pairs at 2.78 Å (1.3 μB on Fe)", "energy_meV_per_magnetic_atom": 69}]}, "measured": ["Measured on CrFeCoSi (alloy, Fm-3m): saturation moment per atom 0.705 μB (saturation magnetization)."], "structure": {"cell": {"a": 5.568}, "sites": [["Cr", "4a", 0, 0, 0], ["Fe", "4c", 0.25, 0.25, 0.25], ["Co", "4d", 0.75, 0.75, 0.75], ["Si", "4b", 0.5, 0.5, 0.5]], "relaxed_in": "r²SCAN", "starting_structure": "a calculated one from the Open Quantum Materials Database"}, "ground_state": {"method": "r²SCAN", "program": "dft", "energy_above_hull_meV_per_atom": 138}, "notes_on_the_results": {"notes": ["By their coarse meshes of k-points, the list's energies can be several meV off.", "This is the lowest state found from 16 collinear starts. The list's distances and energies, per Cr or Co atom, are from rougher runs with fewer k-points, on the structure relaxed from parallel spins. With the two compared states relaxed and with the full k-points, the best other state (spins opposed in half of the Cr–Fe pairs at 2.41 Å and 2/3 of Co–Fe at 2.78 Å) lies 22 meV per Cr or Co atom higher. The list leaves out further states, from +75 up.", "The best other state, which lay at +79 meV per Cr or Co atom in the rougher runs, has relaxed into a structure that differs from the ground state's by a strain of up to 6.4% and shifts of up to 0.04 Å. A start with parallel spins that is relaxed from there reaches no clearly lower form.", "It is a half-metal, with its gap in the minority spin."]}}